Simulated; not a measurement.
{"formula": "Cm4Po3S4", "space_group": "C2/m", "property": "effective masses", "method": {"name": "r²SCAN+rVV10 without spin–orbit coupling or phonons, as the bare bands' conductivity masses, averaged over each edge's carriers at 300 K", "program": "The DFT code and BoltzTraP2 26.3.1", "known_error": "We have no test on magnets or on f bands, whose masses depend strongly on the functional."}, "notes": ["A carrier's mass is the harmonic mean over directions.", "The distance to the next band is the least at one k-point, among the states within 0.1 eV of the edge.", "The moments are held in their order, which a real crystal may have lost at 300 K. Another order, even of nearly the same energy, can halve or double a heavy mass.", "In reality an actinide's 5f bands are much changed by spin–orbit coupling and by correlation, which are left out, so the figures for any edge that is made of them are only a rough guide.", "Coordinates of k are in the reciprocal axes of the conventional cell.", "The remaining notes are on the crystal's structure and ground state.", "Nearly all the compounds of Cm and Po from which the hull is built are copies of like elements' compounds, so a missing competing phase is likelier than usual.", "The ground state's two gaps alone don't show whether spin–orbit coupling has inverted the bands.", "Without spin–orbit coupling, the gap in r²SCAN+rVV10 of a compound of Pb, Bi or Po can be far wider than the real one, as it is in PbTe and Bi₂Te₃.", "With spin–orbit coupling a gap in r²SCAN+rVV10 is usually too narrow, unless the bands are inverted, so it needn't be nearer the real one than the gap without.", "r²SCAN+rVV10 can choose the wrong magnetic order, or give one to a crystal that really has none."], "values": {"electron_mass_mₑ": 0.32, "electron_masses_by_direction_mₑ": {"along [10−1]": 0.11, "along b": 6.7, "along [101]": 10}, "electron_density_of_states_mass_mₑ": 2.3, "effective_density_of_conduction_states_at_300_K_per_cm3": 8.6e+19, "conduction_bottom_at": "zone-boundary point k = (0, 0, 0.5)", "distance_to_the_next_conduction_band_of_its_spin_eV": 0.52, "hole_mass_mₑ": 0.43, "hole_masses_by_direction_mₑ": {"at 6° from [10−1]": 0.18, "at 6° from [101]": 0.86, "along b": 4.2}, "hole_density_of_states_mass_mₑ": 1.3, "effective_density_of_valence_states_at_300_K_per_cm3": 3.6e+19, "valence_top_at": "zone-boundary point k = (0, 0, 0.5)", "distance_to_the_next_valence_band_of_its_spin_eV": 0.31}, "structure": {"cell": {"a": 6.842, "b": 14.326, "c": 6.819, "beta": 101.48}, "sites": [["Cm", "8j", 0.2375, 0.3391, 0.7437], ["Po", "2a", 0, 0, 0], ["Po", "4i", 0.3587, 0, 0.6431], ["S", "4g", 0, 0.2768, 0], ["S", "4h", 0, 0.2149, 0.5]], "relaxed_in": "r²SCAN+rVV10", "starting_structure": "a guess, made by putting other elements into another crystal's structure, with its cell estimated from like compounds, by learned potentials and a fit to DFT's volumes"}, "ground_state": {"method": "r²SCAN+rVV10", "program": "dft", "energy_above_hull_meV_per_atom": 3, "magnetic_order": "antiferromagnetic"}, "run_times": {"this_property": ["r²SCAN+rVV10 single point with band energies, 7 runs (11 atoms, 135 k-points, spin-polarised): from 1.9 min (bands at 50 k-points) to 5.5 min (bands at 320 k-points) on 16 vCPUs (Intel Xeon), summing to 26 min.", "BoltzTraP2, band interpolation and Boltzmann transport (11 atoms, 6 bands, 635 irreducible k-points): 34 s on 4 vCPUs (AMD EPYC).", "Together these used 7.0 vCPU-hours."]}}